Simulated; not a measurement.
{"formula": "TiV2B4", "space_group": "Immm", "property": "Bader charges", "method": {"name": "r²SCAN, with Bader's analysis of the density", "program": "our DFT code", "known_error": "In our tests on over 100 crystals, our DFT code's and VASP's mean charges of an element differed by 0.01 e in the median, and by about 0.3 e at most, in perchlorates, where our DFT code's match a calculation with all the electrons."}, "notes": ["Sites are numbered by element in the order of the structure's list, and are given only where an element's atoms differ by 0.05 e or more.", "A Bader charge is not an oxidation state: in a salt it's usually smaller, and in an alloy it also counts how the atoms share the space.", "Our own script averages the atoms' charges, and gives any maximum of the density on a bond between two like atoms of a non-metal or metalloid to those atoms.", "Electrons between the atoms, as in an electride, count as an atom's unless the density has a maximum there."], "structure": {"cell": {"a": 2.99, "b": 3.097, "c": 13.251}, "sites": [["Ti", "2a", 0, 0, 0], ["V", "4j", 0.5, 0, 0.1882], ["B", "4i", 0, 0, 0.4335], ["B", "4j", 0.5, 0, 0.3623]], "relaxed_in": "r²SCAN", "starting_structure": "a calculated one from the Alexandria database"}, "values": {"mean_charges_e": {"Ti": 1.54, "V": 1.09, "B": -0.93}, "charges_of_unlike_sites_e": {"B1": -0.84, "B2": -1.02}, "mean_basin_volumes_Å3": {"Ti": 7.9, "V": 9.1, "B": 8.8}}, "ground_state": {"method": "r²SCAN", "program": "our DFT code", "energy_above_hull_meV_per_atom": 22, "magnetic_order": "none"}, "run_times": {"this_property": ["Our DFT code, r²SCAN single point with Bader charges (7 atoms, 1,600 k-points): 27 s on 4 vCPUs (AMD EPYC)."]}}